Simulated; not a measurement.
{"formula": "CaPtGaSn", "space_group": "Cmc2_1", "property": "Mössbauer parameters", "of": {"nucleus": "119Sn"}, "method": {"name": "r²SCAN", "program": "dft", "known_error": "In our tests its isomer shifts missed 27 measured ones by 0.12 mm/s on average, and its splittings were typically a quarter off, and too large for tin(II)."}, "notes": ["The parameters are for atoms at rest. Velocities are for the γ ray of 23.87 keV. The splitting has the sign of eQVzz, for the excited level's tabulated quadrupole moment Q of −132 mb (Stone, IAEA, INDC(NDS)-0833, 2021).", "The isomer shift is against CaSnO₃ or SnO₂, from the density at the nucleus by a straight line that is fitted to the measured shifts of 27 sites. How well it ranks similar crystals hasn't been tested.", "Spin–orbit coupling is left out, which can move the gradients at and beside Pt and Sn. In our tests it moved some heavy elements' by next to nothing, and Bi's in Bi₂Se₃ by over half."], "values": {"sites": {"Sn": {"isomer_shift_mm_per_s": 1.82, "quadrupole_splitting_mm_per_s": -0.62, "Vzz_1e21_V_per_m2": 7.33, "asymmetry": 0.4, "Vzz_axis": "along b"}}}, "structure": {"cell": {"a": 4.38, "b": 10.661, "c": 7.125}, "sites": [["Ca", "4a", 0, 0.0751, 0], ["Pt", "4a", 0, 0.2079, 0.4768], ["Ga", "4a", 0, 0.3465, 0.7826], ["Sn", "4a", 0, 0.3697, 0.1815]], "relaxed_in": "r²SCAN", "starting_structure": "a calculated one from the Open Quantum Materials Database"}, "ground_state": {"method": "r²SCAN", "program": "dft", "energy_above_hull_meV_per_atom": 0, "magnetic_order": "none"}, "notes_on_the_results": {"notes": ["By Löwdin's projections, Sn's valence shell holds 1.34 s and 2.80 p electrons, of which the p orbital along the axis of Vzz holds 0.87 electrons, and the two across it 0.96 each on average. These counts move charge from anions to cations, so they compare only between sites with like neighbours, and to about 0.03 electron. In our tests an imbalance of under 0.2 electron followed the gradient poorly. In a few test crystals an s electron was worth about +3.6 mm/s of shift, and a p electron −0.4."]}, "run_times": {"this_property": ["r²SCAN single point with electric field gradients, 2 runs (8 atoms): 17 s (1,080 k-points) and 30 s (2,304 k-points) on 16 vCPUs (AMD EPYC).", "r²SCAN single point (8 atoms, 576 k-points): 43 s on 4 vCPUs (AMD EPYC).", "Together these used 15 vCPU-minutes."]}}